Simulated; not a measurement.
{"material": "amorphous SiO₂/largely crystalline HfO₂ with an oxide layer of 75% Sc and 25% V", "family": "dipole layers between amorphous silica and largely crystalline hafnia", "design": {"dopant": "V", "codopant": "Sc", "share": 75}, "added_cations_1e14_per_cm2": {"Sc": 5.44, "V": 1.81}, "method": "Learned potentials made this structure. NEP89 quenched the two films, and PET-MAD relaxed them, and then, with every mass set to 25 u, melted the middle of the stack at 5000 K, held it at 3200 K for 4.5 ps, cooled it to 1400 K in 9 ps and then to 100 K, and relaxed it. r²SCAN at 500 eV (PAW, Γ point, dipole correction) then relaxed it for up to 12 steps, towards 0.12 eV/Å. Atoms tagged 0 stayed where the potentials put them, and those tagged 2 moved as one body. The undoped stacks' and crystalline oxides' values were calculated beforehand in the DFT code, with the same PAW files. A threshold shift is the vacuum step of a blank, which is the same stack with a layer of HfO₂, less this stack's.", "check_against_measurements": "This method missed its check: for six elements, differences between mean shifts were 0.32 V off, where 0.25 was allowed and predicting no change gives 0.44. That supports a large change's direction, and not its size. The other quantities are unchecked. Measured with Sc alone, in other stacks: −0.05 V for a whole film of its oxide, with fixed charge taken out (Adachi et al., ECS Transactions 11(4), 157, 2007). No measured shift was compared for V.", "limits": "There is no silicon channel, gate metal or fixed charge, and the layer was put at the interface by hand. The potentials have no explicit long-range electrostatics. PET-MAD's energies favour large dipoles more than r²SCAN's do, so it probably exaggerates differences between layers. The slab's free faces can set its gap. The melt's height is fixed by an assumed volume for each oxide, which the added thickness mostly repeats.", "note": "This is one small glass. Its step scatters from glass to glass by 0.6 to 1.2 V, depending on the layer, so only the mean of many is a prediction. A state's shares are as the DFT code divides it among the atoms, and another division would give other shares.", "zero_of_the_shifts": "The blank only adds HfO₂ to HfO₂, which should shift nothing, yet its vacuum step lies 0.26 ± 0.05 V from that of the stack with no layer, for an unknown cause. So the zero of these shifts is unsure by about that much, and those from the blank were mostly more negative than the measured ones. This layer's mean shift is negative from the blank and positive from the stack with no layer, so the calculation doesn't show which way it moves a threshold.", "threshold_shift_of_all_cells_V": {"mean": -0.195, "standard_error": 0.083, "cells": 126, "mean_from_the_stack_with_no_layer": 0.074}, "r2SCAN": {"vacuum_step_hafnia_less_silica_eV": -0.24, "slab_gap_eV": 1.323, "highest_filled_state_shares": {"Si": 0.0, "O": 0.95, "Hf": 0.05, "Sc": 0.0, "V": 0.0}, "lowest_empty_state_shares": {"Si": 0.0, "O": 0.25, "Hf": 0.02, "Sc": 0.01, "V": 0.72}, "threshold_shift_V": -0.921, "largest_force_left_eV_per_angstrom": 0.114, "dopants": {"Sc": {"effective_coordination_number": 4.8, "oxygen_bond_angstrom": 2.074, "share_of_its_oxygens_on_Si": 0.33, "share_of_its_oxygens_on_Hf": 0.71}, "V": {"effective_coordination_number": 4.03, "oxygen_bond_angstrom": 1.74, "share_of_its_oxygens_on_Si": 0.33, "share_of_its_oxygens_on_Hf": 0.56}}, "Si_O_Si_bridges": 42, "oxygens_on_one_Si": 12, "O_O_bonds": 0}, "structure_from_the_learned_potentials": {"cell_angstrom": [10.5, 10.5, 29.0], "elements": "Si Si O O Si O Si O Si Si O O O O O O Si O O Si O O Si O O O O O Si O O O O Si O O Si Si O O Si O Si Si O O Si Si O O O O O O Si O O O O O O O Si O O Si O Si Si O O Si O O O O O O Hf O Hf O O O Hf O O O O O O O Hf O O Hf O O O Hf O Hf Hf Hf Hf O Hf O Hf Hf O Hf O O O O O Hf O O Hf Hf O O Hf Hf O O O O O O O O O Hf Hf O O O Hf O Hf Hf Sc O O O Sc V O Sc O O O O O O O Sc Sc O O O V Sc", "tags": "0101000011100001110111100100111111100110000111000101011000111001111011102221111221112111112212221111212212212112212121122121211112111222112111121111111111111111111111", "positions_angstrom": [[4.026, 0.804, 5.975], [5.904, 2.597, 16.968], [7.85, 9.579, 5.129], [7.959, 6.275, 9.802], [6.425, 9.243, 5.887], [7.815, 1.216, 8.343], [9.622, 6.257, 5.804], [5.628, 2.714, 8.623], [6.314, 9.203, 10.117], [2.583, 2.794, 10.582], [7.779, 6.344, 12.514], [0.784, 2.546, 5.284], [5.471, 4.987, 5.336], [0.204, 5.222, 5.104], [9.85, 6.064, 7.423], [5.859, 7.833, 9.352], [6.519, 1.589, 9.355], [1.674, 9.882, 9.241], [6.724, 6.075, 7.396], [6.561, 6.405, 8.991], [10.098, 4.162, 9.183], [3.571, 3.905, 10.01], [10.124, 3.581, 10.664], [9.876, 7.841, 5.458], [8.093, 5.905, 5.295], [2.138, 5.661, 14.901], [2.8, 4.302, 5.224], [1.184, 4.244, 7.297], [8.708, 6.15, 11.238], [5.711, 0.186, 9.672], [1.348, 6.091, 9.381], [2.294, 1.829, 9.338], [8.1, 2.94, 13.226], [4.745, 4.056, 8.908], [5.619, 5.227, 9.549], [3.598, 0.368, 7.509], [8.024, 10.09, 8.253], [1.166, 6.664, 10.936], [6.002, 8.984, 11.664], [4.524, 2.376, 5.819], [1.084, 0.961, 5.588], [5.212, 10.276, 5.503], [9.383, 9.387, 5.699], [5.08, 9.216, 12.983], [9.418, 2.17, 10.964], [3.211, 2.391, 12.052], [1.238, 4.073, 5.685], [2.177, 0.593, 8.298], [4.113, 4.438, 7.476], [2.305, 1.058, 14.171], [6.049, 7.687, 5.488], [1.931, 8.069, 10.997], [2.629, 0.649, 5.107], [7.92, 9.415, 9.732], [8.051, 2.056, 11.873], [6.734, 9.429, 7.489], [9.28, 9.691, 7.304], [1.032, 0.646, 7.175], [6.872, 2.278, 10.791], [1.175, 3.39, 11.167], [1.78, 5.757, 12.104], [10.432, 10.447, 5.006], [4.257, 4.004, 5.919], [7.976, 0.468, 12.31], [7.752, 6.561, 15.435], [1.429, 9.569, 10.807], [10.387, 9.712, 11.35], [0.467, 5.274, 8.317], [3.111, 0.904, 12.811], [10.079, 7.008, 11.107], [2.298, 0.08, 11.685], [6.55, 6.152, 5.802], [5.514, 9.794, 23.182], [7.98, 8.375, 21.839], [2.965, 9.918, 23.295], [8.795, 8.781, 13.726], [10.1, 6.062, 14.495], [0.292, 1.249, 21.327], [0.425, 4.775, 16.041], [10.488, 9.946, 23.338], [9.816, 1.371, 22.985], [8.009, 8.618, 16.774], [0.299, 8.21, 21.299], [7.929, 4.781, 18.355], [9.583, 4.709, 22.852], [5.972, 8.956, 14.299], [9.27, 8.25, 19.057], [5.335, 8.363, 20.991], [7.05, 6.633, 19.827], [0.353, 4.763, 21.313], [3.076, 6.575, 23.223], [8.004, 4.523, 21.668], [1.106, 10.462, 15.402], [0.58, 3.034, 23.132], [8.449, 6.401, 23.313], [6.736, 9.979, 21.612], [7.249, 2.194, 16.193], [0.126, 3.447, 17.643], [5.512, 4.915, 21.156], [9.657, 7.792, 15.437], [5.544, 1.319, 21.376], [4.807, 8.071, 18.996], [4.219, 8.257, 22.734], [1.909, 3.03, 21.606], [0.697, 1.575, 18.444], [2.732, 8.284, 21.319], [1.621, 9.981, 21.689], [9.346, 4.649, 11.591], [4.271, 1.071, 22.986], [8.486, 9.921, 18.326], [4.496, 6.517, 15.402], [9.641, 8.05, 22.89], [0.389, 6.461, 23.194], [5.371, 9.022, 17.219], [2.81, 4.822, 21.379], [8.981, 4.021, 15.758], [5.797, 1.761, 23.994], [8.193, 6.728, 18.08], [6.49, 2.754, 18.55], [8.667, 2.981, 23.694], [6.945, 6.349, 21.796], [5.865, 4.888, 19.068], [8.055, 0.891, 22.264], [2.931, 8.376, 18.179], [4.339, 4.958, 22.888], [2.605, 4.748, 19.027], [10.114, 1.151, 16.267], [3.807, 8.237, 13.026], [0.782, 8.611, 14.426], [3.496, 3.035, 23.057], [9.197, 1.278, 18.691], [1.096, 10.121, 19.479], [10.073, 6.459, 17.086], [5.568, 6.787, 23.17], [2.749, 1.166, 21.465], [1.703, 6.485, 21.625], [3.706, 10.207, 17.227], [2.512, 4.621, 17.021], [6.028, 4.314, 23.674], [2.927, 9.311, 15.61], [0.937, 8.29, 18.706], [1.488, 6.424, 19.473], [6.18, 7.771, 15.832], [6.857, 2.828, 22.754], [8.37, 5.198, 14.034], [4.206, 10.283, 19.21], [4.778, 1.464, 17.15], [4.586, 0.284, 12.97], [2.02, 4.224, 13.3], [3.81, 4.945, 15.704], [10.195, 0.582, 13.766], [9.338, 2.271, 14.802], [3.863, 3.95, 14.391], [2.015, 0.85, 17.123], [1.759, 2.911, 19.55], [4.243, 3.539, 19.294], [0.591, 3.446, 14.437], [0.228, 9.045, 16.911], [5.223, 4.099, 16.706], [2.622, 7.699, 14.426], [8.587, 3.06, 17.627], [6.993, 10.058, 19.53], [6.135, 6.691, 17.671], [4.172, 6.113, 19.107], [9.36, 10.006, 12.753], [4.915, 1.605, 19.453]]}, "structure_after_r2SCAN": {"cell_angstrom": [10.5, 10.5, 29.0], "elements": "Si Si O O Si O Si O Si Si O O O O O O Si O O Si O O Si O O O O O Si O O O O Si O O Si Si O O Si O Si Si O O Si Si O O O O O O Si O O O O O O O Si O O Si O Si Si O O Si O O O O O O Hf O Hf O O O Hf O O O O O O O Hf O O Hf O O O Hf O Hf Hf Hf Hf O Hf O Hf Hf O Hf O O O O O Hf O O Hf Hf O O Hf Hf O O O O O O O O O Hf Hf O O O Hf O Hf Hf Sc O O O Sc V O Sc O O O O O O O Sc Sc O O O V Sc", "tags": "0101000011100001110111100100111111100110000111000101011000111001111011102221111221112111112212221111212212212112212121122121211112111222112111121111111111111111111111", "positions_angstrom": [[4.026, 0.804, 5.975], [6.205, 2.492, 16.786], [7.85, 9.579, 5.129], [7.994, 6.258, 9.805], [6.425, 9.243, 5.887], [7.815, 1.216, 8.343], [9.622, 6.257, 5.804], [5.628, 2.714, 8.623], [6.372, 9.189, 10.104], [2.618, 2.78, 10.553], [7.884, 6.338, 12.529], [0.784, 2.546, 5.284], [5.471, 4.987, 5.336], [0.204, 5.222, 5.104], [9.85, 6.064, 7.423], [5.897, 7.824, 9.348], [6.525, 1.587, 9.356], [1.746, 9.843, 9.208], [6.724, 6.075, 7.396], [6.593, 6.394, 8.996], [10.12, 4.165, 9.196], [3.569, 3.915, 9.978], [10.175, 3.566, 10.669], [9.876, 7.841, 5.458], [8.093, 5.905, 5.295], [2.364, 5.588, 14.816], [2.8, 4.302, 5.224], [1.184, 4.244, 7.297], [8.772, 6.148, 11.229], [5.743, 0.169, 9.679], [1.397, 6.086, 9.335], [2.278, 1.833, 9.316], [8.211, 2.913, 13.193], [4.758, 4.064, 8.901], [5.644, 5.22, 9.55], [3.598, 0.368, 7.509], [8.024, 10.09, 8.253], [1.243, 6.64, 10.897], [6.188, 8.959, 11.657], [4.524, 2.376, 5.819], [1.084, 0.961, 5.588], [5.212, 10.276, 5.503], [9.383, 9.387, 5.699], [5.247, 9.199, 12.954], [9.462, 2.153, 10.924], [3.313, 2.35, 11.972], [1.238, 4.073, 5.685], [2.177, 0.593, 8.298], [4.113, 4.438, 7.476], [2.48, 1.023, 14.114], [6.049, 7.687, 5.488], [2.024, 8.035, 10.967], [2.629, 0.649, 5.107], [7.969, 9.404, 9.715], [8.111, 2.022, 11.853], [6.734, 9.429, 7.489], [9.28, 9.691, 7.304], [1.032, 0.646, 7.175], [6.912, 2.256, 10.794], [1.221, 3.356, 11.166], [1.882, 5.725, 12.034], [10.432, 10.447, 5.006], [4.257, 4.004, 5.919], [8.078, 0.443, 12.31], [8.026, 6.463, 15.379], [1.535, 9.533, 10.775], [10.482, 9.699, 11.26], [0.467, 5.274, 8.317], [3.254, 0.87, 12.743], [10.153, 6.983, 11.067], [2.424, 0.031, 11.642], [6.55, 6.152, 5.802], [5.897, 9.704, 23.013], [8.362, 8.285, 21.67], [3.347, 9.828, 23.126], [8.978, 8.719, 13.65], [10.334, 5.97, 14.358], [0.666, 1.188, 21.138], [0.676, 4.672, 15.954], [10.87, 9.856, 23.169], [10.198, 1.281, 22.816], [8.276, 8.55, 16.612], [0.672, 8.108, 21.11], [8.226, 4.691, 18.179], [9.965, 4.619, 22.683], [6.14, 8.965, 14.265], [9.558, 8.181, 18.898], [5.707, 8.284, 20.819], [7.426, 6.521, 19.671], [0.732, 4.666, 21.146], [3.458, 6.486, 23.054], [8.386, 4.433, 21.499], [1.3, 10.39, 15.327], [0.962, 2.944, 22.962], [8.831, 6.311, 23.144], [7.118, 9.89, 21.443], [7.563, 2.065, 16.037], [0.43, 3.326, 17.528], [5.892, 4.816, 20.993], [9.911, 7.69, 15.299], [5.926, 1.229, 21.207], [5.067, 8.018, 18.851], [4.601, 8.168, 22.564], [2.291, 2.94, 21.437], [1.011, 1.478, 18.439], [3.114, 8.195, 21.15], [2.003, 9.891, 21.52], [9.412, 4.642, 11.599], [4.653, 0.981, 22.817], [8.833, 9.855, 18.119], [4.757, 6.431, 15.278], [10.024, 7.96, 22.721], [0.771, 6.371, 23.025], [5.617, 8.933, 17.075], [3.192, 4.733, 21.209], [9.235, 3.944, 15.681], [6.179, 1.672, 23.824], [8.482, 6.643, 17.919], [6.8, 2.658, 18.358], [9.049, 2.891, 23.525], [7.327, 6.26, 21.626], [6.2, 4.811, 18.923], [8.437, 0.801, 22.095], [3.201, 8.302, 18.025], [4.721, 4.868, 22.718], [2.959, 4.668, 18.881], [10.244, 1.012, 16.163], [4.001, 8.192, 12.926], [0.992, 8.554, 14.3], [3.878, 2.945, 22.887], [9.516, 1.206, 18.637], [1.438, 10.014, 19.352], [10.394, 6.379, 16.955], [5.95, 6.697, 23.0], [3.131, 1.077, 21.295], [2.085, 6.395, 21.455], [3.951, 10.134, 17.072], [2.836, 4.5, 16.879], [6.41, 4.224, 23.504], [3.134, 9.238, 15.48], [1.211, 8.178, 18.597], [1.824, 6.328, 19.311], [6.442, 7.685, 15.711], [7.239, 2.738, 22.585], [8.593, 5.095, 13.949], [4.491, 10.201, 19.057], [5.076, 1.362, 16.977], [4.733, 0.26, 12.891], [2.179, 4.184, 13.23], [4.083, 4.85, 15.556], [10.372, 0.522, 13.65], [9.48, 2.174, 14.737], [4.077, 3.899, 14.212], [2.242, 0.775, 17.017], [2.135, 2.827, 19.397], [4.594, 3.452, 19.144], [0.785, 3.353, 14.339], [0.471, 8.974, 16.806], [5.518, 3.984, 16.489], [2.823, 7.624, 14.311], [8.891, 2.941, 17.538], [7.34, 9.994, 19.342], [6.417, 6.621, 17.545], [4.499, 6.033, 18.977], [9.482, 9.97, 12.681], [5.251, 1.505, 19.304]]}, "run_times": ["melt and quench of 2 cells with the learned potential PET-MAD, 64 runs (166 atoms): 2,687 to 6,491 s each on 4 vCPUs (AMD EPYC, Intel Xeon).", "r²SCAN relaxation, 128 runs (166 atoms): 112 to 1,077 s each on 16 vCPUs (AMD EPYC, Intel Xeon).", "HSE06 single point, 4 runs (166 atoms): 555 to 1,062 s each on 16 vCPUs (AMD EPYC, Intel Xeon)."]}